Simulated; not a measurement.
{"material": "amorphous Hf₀.₇Si₀.₃O₂ on monolayer MoSe₂", "family": "amorphous insulators on monolayer channels", "design": {"channel": "MoSe2", "host": "Hf", "guest": "Si", "share": 0.3, "nitrogen": 0}, "what": "one cell of amorphous Hf₀.₇Si₀.₃O₂", "formula": "Hf24O68Si10", "method": "Quenched from the melt with the learned potential PET-MAD, which also gave the vibrations, and relaxed with its cell in r²SCAN (our DFT code). The gap with vibrations is from one snapshot, so its difference from the gap at rest is noisy. A gap is at Γ. It passes over one filled level for every 20 anions, and up to as many empty ones that are spread over fewer than ten atoms. The optical permittivity is from r²SCAN in VASP.", "check_against_measurements": {"summary": "This method failed its check, against 20 barriers for holes by photoemission on MoS₂ and WS₂ of one or more layers. A change of insulator was 1.31 eV off (root mean square), where 0.5 was allowed and predicting no change gives 1.28. The values were 1.0 eV off, and the worst, one each of TiO₂ and ZnO, 2.5 eV. Three changes of channel on silica were 0.95 eV off, against 0.57. Six conduction edges by internal photoemission were from 0.4 eV too low to 1.4 eV too high. These figures are from before hydrogen was tethered to the anions in the melt. The channel's gap, which the barrier for electrons subtracts, is unchecked, as are the density, the permittivity and the bonds.", "properties": {}}, "caveats": ["By our own rule, a cell is partly crystallised if its cations' strongest Bragg peak is over half a perfect crystal's. Glassy ones have 0.15 to 0.4 of it, and some lie between.", "The hybrid's gaps of these glasses can miss those of real films by about 2 eV either way. Silica's is 9.9 eV against a measured 8.9 (Afanas'ev and Stesmans, 2000)."], "quench_ps": 13.8, "partly_crystallised": false, "density_g_cm3": 6.984, "optical_permittivity_zz": 3.535, "gap_ev": {"r2scan": 4.729, "hse06": 5.846, "dielectric_dependent_pbe0": 6.926, "dielectric_dependent_pbe0_with_vibrations": 6.783}, "cations": {"Hf": {"anions_around": 6.167, "median_bond_angstrom": 2.094}, "Si": {"anions_around": 4.1, "median_bond_angstrom": 1.635}}, "largest_force_left_ev_angstrom": 0.032, "structure_from_learned_potential": {"lattice_angstrom": [[11.068, 0.0, 0.0], [0.0, 11.068, 0.0], [0.0, 0.0, 11.068]], "sites_fractional": [["O", 0.3453, 0.2072, 0.6653], ["Hf", 0.6396, 0.1635, 0.3484], ["Hf", 0.3357, 0.7493, 0.9618], ["Hf", 0.5701, 0.3522, 0.0897], ["O", 0.3103, 0.9403, 0.2569], ["O", 0.0672, 0.0964, 0.7609], ["O", 0.1404, 0.2956, 0.5963], ["Hf", 0.3322, 0.0516, 0.1141], ["Hf", 0.6373, 0.5904, 0.9176], ["Si", 0.5929, 0.3873, 0.7591], ["O", 0.8146, 0.87, 0.7904], ["O", 0.6528, 0.5089, 0.0767], ["Hf", 0.3596, 0.0339, 0.4016], ["Si", 0.0171, 0.42, 0.929], ["O", 0.245, 0.9771, 0.5335], ["O", 0.632, 0.253, 0.7278], ["O", 0.6751, 0.1848, 0.0486], ["O", 0.2415, 0.9022, 0.0155], ["Hf", 0.3491, 0.8731, 0.6564], ["O", 0.0555, 0.5501, 0.9975], ["Si", 0.0929, 0.217, 0.1163], ["Hf", 0.3845, 0.7425, 0.3043], ["O", 0.8542, 0.4896, 0.579], ["O", 0.4254, 0.8307, 0.8329], ["O", 0.9119, 0.0479, 0.9147], ["O", 0.4542, 0.3667, 0.4307], ["O", 0.0339, 0.4331, 0.7843], ["O", 0.4114, 0.3961, 0.1527], ["O", 0.6086, 0.5655, 0.5358], ["Hf", 0.6173, 0.8756, 0.8133], ["O", 0.5089, 0.99, 0.0907], ["O", 0.483, 0.597, 0.3148], ["Si", 0.9381, 0.1904, 0.3266], ["O", 0.6894, 0.2419, 0.4986], ["O", 0.4698, 0.4194, 0.6865], ["O", 0.7205, 0.049, 0.6608], ["O", 0.6875, 0.9859, 0.9655], ["Hf", 0.8275, 0.0673, 0.0758], ["O", 0.0342, 0.8353, 0.8751], ["O", 0.2236, 0.7522, 0.66], ["O", 0.9338, 0.2756, 0.4435], ["O", 0.6277, 0.3307, 0.2663], ["Hf", 0.8938, 0.9128, 0.4293], ["O", 0.2773, 0.0129, 0.76], ["O", 0.0206, 0.5399, 0.317], ["O", 0.0151, 0.2684, 0.2275], ["Hf", 0.1006, 0.0014, 0.9227], ["O", 0.7352, 1.0, 0.4012], ["O", 0.4447, 0.1521, 0.2651], ["Hf", 0.3409, 0.313, 0.2911], ["O", 0.9296, 0.7558, 0.3526], ["O", 0.6572, 0.7052, 0.761], ["Si", 0.7209, 0.1921, 0.6313], ["O", 0.544, 0.3925, 0.8988], ["O", 0.2791, 0.1937, 0.4401], ["O", 0.088, 0.5487, 0.5373], ["O", 0.8092, 0.166, 0.25], ["O", 0.2273, 0.4281, 0.3905], ["O", 0.5207, 0.0599, 0.8494], ["Hf", 0.7489, 0.6271, 0.6185], ["O", 0.7853, 0.9211, 0.1634], ["O", 0.0724, 0.3035, 0.9985], ["O", 0.6262, 0.7642, 0.9771], ["O", 0.4176, 0.7548, 0.1235], ["O", 0.8515, 0.6757, 0.9319], ["Hf", 0.8924, 0.0326, 0.7289], ["Hf", 0.6051, 0.4919, 0.3758], ["Hf", 0.6062, 0.8856, 0.4762], ["Si", 0.9132, 0.5788, 0.0269], ["O", 0.459, 0.6057, 0.9211], ["O", 0.2975, 0.3305, 0.8784], ["Hf", 0.3221, 0.3588, 0.5618], ["Si", 0.8984, 0.622, 0.3012], ["O", 0.2369, 0.1175, 0.966], ["Hf", 0.357, 0.4834, 0.8295], ["O", 0.2285, 0.6631, 0.357], ["Hf", 0.6213, 0.8522, 0.1306], ["O", 0.7565, 0.7929, 0.5261], ["O", 0.9458, 0.6809, 0.7164], ["Hf", 0.3625, 0.1662, 0.846], ["O", 0.4563, 0.1861, 0.0152], ["O", 0.5728, 0.825, 0.3019], ["Hf", 0.968, 0.3612, 0.5976], ["O", 0.2355, 0.622, 0.8678], ["O", 0.9659, 0.9565, 0.5871], ["O", 0.035, 0.0824, 0.0884], ["O", 0.7719, 0.5648, 0.3461], ["O", 0.528, 0.0572, 0.4591], ["O", 0.874, 0.442, 0.9771], ["Si", 0.9131, 0.7673, 0.8298], ["O", 0.2288, 0.2028, 0.1753], ["O", 0.8822, 0.6337, 0.1544], ["O", 0.6969, 0.4884, 0.7639], ["Hf", 0.1863, 0.1196, 0.6237], ["Si", 0.1425, 0.5516, 0.3987], ["Hf", 0.1258, 0.6143, 0.7051], ["O", 0.2668, 0.4968, 0.6699], ["O", 0.8619, 0.2224, 0.6742], ["O", 0.985, 0.0546, 0.3559], ["O", 0.4126, 0.8434, 0.4649], ["O", 0.5373, 0.8872, 0.6481], ["Si", 0.5736, 0.0877, 0.9869]]}, "structure_after_r2scan": {"lattice_angstrom": [[10.973, -0.239, -0.06], [-0.239, 10.902, 0.036], [-0.06, 0.036, 11.24]], "sites_fractional": [["O", 0.3321, 0.1969, 0.6643], ["Hf", 0.6451, 0.166, 0.3481], ["Hf", 0.3352, 0.7452, 0.9608], ["Hf", 0.5775, 0.3558, 0.0924], ["O", 0.3164, 0.9366, 0.2571], ["O", 0.0673, 0.1067, 0.7789], ["O", 0.13, 0.2803, 0.5883], ["Hf", 0.3414, 0.0533, 0.1153], ["Hf", 0.6388, 0.5978, 0.9153], ["Si", 0.5963, 0.3867, 0.7619], ["O", 0.8222, 0.8641, 0.7854], ["O", 0.6624, 0.518, 0.0735], ["Hf", 0.3597, 0.0327, 0.4028], ["Si", 0.0201, 0.4203, 0.9328], ["O", 0.248, 0.9765, 0.5373], ["O", 0.6382, 0.2522, 0.7348], ["O", 0.6779, 0.1929, 0.0485], ["O", 0.249, 0.8981, 0.0196], ["Hf", 0.345, 0.873, 0.6582], ["O", 0.0561, 0.5553, 0.9991], ["Si", 0.0983, 0.2166, 0.1177], ["Hf", 0.3794, 0.7432, 0.3079], ["O", 0.8383, 0.4836, 0.576], ["O", 0.4231, 0.8282, 0.8314], ["O", 0.9188, 0.0325, 0.92], ["O", 0.455, 0.3693, 0.4346], ["O", 0.0349, 0.4339, 0.7899], ["O", 0.4191, 0.396, 0.1529], ["O", 0.6048, 0.5856, 0.5317], ["Hf", 0.6168, 0.8826, 0.8079], ["O", 0.5185, 0.9899, 0.0823], ["O", 0.4734, 0.5942, 0.3142], ["Si", 0.9403, 0.1944, 0.3207], ["O", 0.6861, 0.2384, 0.5046], ["O", 0.4733, 0.4131, 0.6864], ["O", 0.7169, 0.0442, 0.6697], ["O", 0.6946, 0.011, 0.9371], ["Hf", 0.8258, 0.0698, 0.0703], ["O", 0.0424, 0.8234, 0.8762], ["O", 0.2225, 0.7432, 0.6528], ["O", 0.924, 0.2833, 0.4319], ["O", 0.6332, 0.3367, 0.2701], ["Hf", 0.8985, 0.9179, 0.4396], ["O", 0.2582, 0.0001, 0.7663], ["O", 0.0124, 0.5419, 0.3213], ["O", 0.0247, 0.273, 0.2266], ["Hf", 0.1042, 0.9947, 0.9281], ["O", 0.7424, 0.0012, 0.4062], ["O", 0.4511, 0.1527, 0.2644], ["Hf", 0.3436, 0.3168, 0.2923], ["O", 0.9327, 0.7674, 0.3502], ["O", 0.6498, 0.7081, 0.7584], ["Si", 0.7187, 0.1896, 0.6353], ["O", 0.5467, 0.397, 0.8983], ["O", 0.2832, 0.1941, 0.4323], ["O", 0.0811, 0.5326, 0.5376], ["O", 0.8111, 0.1657, 0.2453], ["O", 0.2229, 0.4254, 0.3871], ["O", 0.5085, 0.061, 0.8463], ["Hf", 0.7497, 0.6298, 0.6234], ["O", 0.7683, 0.9248, 0.1516], ["O", 0.0793, 0.306, 0.0022], ["O", 0.6289, 0.7752, 0.9716], ["O", 0.4207, 0.7526, 0.125], ["O", 0.8486, 0.6681, 0.9296], ["Hf", 0.8928, 0.0384, 0.7407], ["Hf", 0.6001, 0.4987, 0.3797], ["Hf", 0.6066, 0.8829, 0.479], ["Si", 0.9117, 0.5751, 0.0289], ["O", 0.4575, 0.6053, 0.9279], ["O", 0.2976, 0.3287, 0.8756], ["Hf", 0.3179, 0.3476, 0.5611], ["Si", 0.8981, 0.631, 0.2979], ["O", 0.2383, 0.1166, 0.9731], ["Hf", 0.362, 0.4812, 0.8236], ["O", 0.2224, 0.6641, 0.3646], ["Hf", 0.6041, 0.8389, 0.1341], ["O", 0.7656, 0.802, 0.5337], ["O", 0.9443, 0.6739, 0.7158], ["Hf", 0.3534, 0.1614, 0.8422], ["O", 0.4591, 0.1881, 0.0115], ["O", 0.5715, 0.8227, 0.3083], ["Hf", 0.9637, 0.3651, 0.582], ["O", 0.2364, 0.6157, 0.8615], ["O", 0.9841, 0.9857, 0.5943], ["O", 0.0337, 0.0811, 0.0928], ["O", 0.7667, 0.5776, 0.3403], ["O", 0.5321, 0.0534, 0.455], ["O", 0.8761, 0.4328, 0.9819], ["Si", 0.9162, 0.7606, 0.8283], ["O", 0.2347, 0.2009, 0.1763], ["O", 0.8898, 0.6388, 0.1521], ["O", 0.701, 0.4942, 0.765], ["Hf", 0.1591, 0.1029, 0.6253], ["Si", 0.1373, 0.5452, 0.4005], ["Hf", 0.1257, 0.6019, 0.7071], ["O", 0.2663, 0.4886, 0.6665], ["O", 0.8636, 0.2223, 0.6719], ["O", 0.989, 0.0616, 0.3596], ["O", 0.4089, 0.8404, 0.4647], ["O", 0.5332, 0.8874, 0.6455], ["Si", 0.576, 0.0943, 0.9781]]}, "run_times": ["r²SCAN and HSE06 on the channel in our DFT code, 2 runs (3 to 12 atoms): 10 to 58 s each on 16 vCPUs (AMD EPYC).", "melt, quench and vibrations of the glass with PET-MAD, 6 runs (102 atoms): 1,969 to 2,621 s each on 4 vCPUs (AMD EPYC).", "r²SCAN relaxation of the glass in our DFT code, 6 runs (102 atoms): 174 to 953 s each on 16 vCPUs (AMD EPYC, Intel Xeon).", "levels of the glass in our DFT code, once with HSE06 and twice with dielectric-dependent PBE0, 6 runs (102 atoms): 341 to 704 s each on 16 vCPUs (AMD EPYC, Intel Xeon).", "melt and quench of the film with PET-MAD, 16 runs (132 atoms): 1,466 to 2,608 s each on 4 vCPUs (AMD EPYC).", "relaxation of the sheet on the film with PET-MAD and D3, 16 runs (168 atoms): 446 to 769 s each on 4 vCPUs (AMD EPYC).", "r²SCAN+rVV10 relaxation of the stack in our DFT code, 16 runs (168 atoms): 84 to 420 s each on 16 vCPUs (AMD EPYC, Intel Xeon)."]}